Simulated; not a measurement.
{"formula": "NiInTeO6", "space_group": "P4_2nm", "property": "orbital make-up of the electronic states", "method": {"name": "r²SCAN+U (U = 2.4 eV on Ni), with Löwdin's projections of the states", "program": "our DFT code", "known_error": "In our tests on eleven compounds of Cr to Ni, VASP's U, which acts on other orbitals than our DFT code's, gave the d states 1 to 9 points more of the valence edge, in one made the lowest empty state another band's, and moved the d states' centre up by up to 0.4 eV and the anion's p down by up to 0.6 in the five where those were compared, while another choice of orbitals often changes a share by 10 to 60% of itself."}, "notes": ["Our DFT code projects the states on free atoms' orbitals, made orthogonal by Löwdin's method, and our own script averages over energy, so counts and shares are approximate.", "A shell's centre is the mean energy of the middle 80% of its filled states, over all its element's atoms, and its marks are the means around their 10% and 90% points. Its count includes its share of the bonds, so a formally empty shell has one too.", "What a shell has below the lowest energy that is counted, as in the 2s bands of N, O and F, is left out, so its count can be short.", "Energies are from the valence-band top, and states are counted down to −12 eV, or −17 for In 5s and Te 5s. A shell may have gaps between its marks, so its centre is a mean and needn't be a level. Weight in a distant band can pull a mark far out, and the centre too.", "The U lowers the filled states of the shell that it acts on and raises the empty ones, so these figures depend on its size.", "The shares of the highest filled and the lowest empty state are means over any states that are degenerate with them. Those within 0.3 eV can differ, since a flatter band nearby can outweigh that state.", "The rest of the states lies in shells that aren't named, such as most elements' outer s, or in no orbital, as between the atoms. Most metals' empty p shells aren't projected on, so their neighbours' counts and shares take in part of that weight.", "These states are calculated without spin–orbit coupling, which would split In 5p and Te 5p.", "The remaining notes are on the crystal's structure and ground state.", "In our tests on oxides, the gap in r²SCAN with a U missed measured ones by 0.5 eV on average, and was about as often too wide as too narrow.", "r²SCAN+U can choose the wrong magnetic order, or give one to a crystal that really has none."], "caution": "The crystal's structure or ground state is in some doubt; see the notes after the results.", "structure": {"cell": {"a": 4.724, "c": 9.162}, "sites": [["Ni", "2a", 0, 0, 0], ["In", "2a", 0, 0, 0.3336], ["Te", "2a", 0, 0, 0.6661], ["O", "4c", 0.1776, 0.1776, 0.8349], ["O", "4c", 0.196, 0.196, 0.5166], ["O", "4c", 0.2053, 0.2053, 0.1597]], "relaxed_in": "r²SCAN+U (U = 2.4 eV on Ni)", "starting_structure": "a calculated one from the Alexandria database"}, "values": {"filled_shells": {"Ni 3d": {"electrons_per_atom": 8.0, "centre_eV": -3.24, "lower_mark_eV": -5.4, "upper_mark_eV": -1.1}, "In 5s": {"electrons_per_atom": 0.5, "centre_eV": -5.46, "lower_mark_eV": -7.8, "upper_mark_eV": -2.9}, "In 5p": {"electrons_per_atom": 0.7, "centre_eV": -3.92, "lower_mark_eV": -6.6, "upper_mark_eV": -1.7}, "Te 5s": {"electrons_per_atom": 0.7, "centre_eV": -9.77, "lower_mark_eV": -10.9, "upper_mark_eV": -7.9}, "Te 5p": {"electrons_per_atom": 1.2, "centre_eV": -5.6, "lower_mark_eV": -6.7, "upper_mark_eV": -3.0}, "O 2p": {"electrons_per_atom": 5.0, "centre_eV": -2.78, "lower_mark_eV": -6.1, "upper_mark_eV": -0.6}}, "shares_within_0.3_eV_of_the_valence_band_top_percent": {"O 2p": 87, "Ni 3d": 10, "the rest": 2}, "shares_within_0.3_eV_of_the_conduction_band_bottom_percent": {"O 2p": 64, "Ni 3d": 30, "Te 5p": 1, "In 5p": 1, "the rest": 4}, "shares_of_the_highest_filled_state_percent": {"O 2p": 99}, "shares_of_the_lowest_empty_state_percent": {"O 2p": 60, "Ni 3d": 32, "In 5p": 2, "Te 5p": 1, "the rest": 5}}, "ground_state": {"method": "r²SCAN+U", "program": "our DFT code", "energy_above_hull_meV_per_atom": 99, "magnetic_order": "antiferromagnetic"}, "notes_on_the_results": {"notes": ["The remaining notes are on the crystal's structure and ground state.", "The electrons with a U may settle in several states, and this is the lowest that a search found in this cell.", "The ground state's band edges weren't searched for again with spin–orbit coupling, so its gap with that may be too wide."]}, "run_times": {"this_property": ["Our DFT code, r²SCAN+U single point with density of states (36 atoms, 72 k-points, 432-point k-mesh for the density of states, spin-polarised): 7.0 min on 16 vCPUs (AMD EPYC)."]}}